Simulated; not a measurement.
{"formula": "YScNb2Ge2", "space_group": "P4mm", "property": "a calculation that gave no result", "of": {"calculation": "magnetocrystalline anisotropy", "settings": {"functional": "r2SCAN", "self-consistent": false}}, "method": {"name": "magnetocrystalline anisotropy, for the crystal as relaxed in r²SCAN", "program": "dft"}, "notes": ["The remaining notes are on the crystal's structure and ground state.", "r²SCAN can give a metal moments that are too large, or that the real one lacks, and can choose the wrong order."], "structure": {"cell": {"a": 3.963, "c": 7.71}, "sites": [["Y", "1a", 0, 0, 0], ["Sc", "1b", 0.5, 0.5, 0.2944], ["Nb", "2c", 0.5, 0, 0.6371], ["Ge", "1a", 0, 0, 0.3867], ["Ge", "1b", 0.5, 0.5, 0.8879]], "relaxed_in": "r²SCAN", "starting_structure": "a calculated one from the Open Quantum Materials Database"}, "ground_state": {"method": "r²SCAN", "program": "dft", "energy_above_hull_meV_per_atom": 13, "magnetic_order": "ferromagnetic"}, "notes_on_the_results": {"notes": ["The anisotropy is not settled, since the spins' response to spin–orbit coupling could not be solved."]}, "run_times": {"this_calculation": ["r²SCAN single point with force-theorem magnetic anisotropy, stopped by an error (6 atoms, 432 k-points, spin-polarised): 35 s on 16 vCPUs (AMD EPYC)."]}}